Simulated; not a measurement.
{"material": "amorphous SiO₂/largely crystalline HfO₂ with an oxide layer of 75% Pb and 25% Cs", "family": "dipole layers between amorphous silica and largely crystalline hafnia", "design": {"dopant": "Cs", "codopant": "Pb", "share": 75}, "added_cations_1e14_per_cm2": {"Cs": 1.81, "Pb": 5.44}, "method": "Learned potentials made this structure. NEP89 quenched the two films, and PET-MAD relaxed them, and then, with every mass set to 25 u, melted the middle of the stack at 5000 K, held it at 3200 K for 4.5 ps, cooled it to 1400 K in 9 ps and then to 100 K, and relaxed it. r²SCAN at 500 eV (PAW, Γ point, dipole correction) then relaxed it for up to 12 steps, towards 0.12 eV/Å. Atoms tagged 0 stayed where the potentials put them, and those tagged 2 moved as one body. The undoped stacks' and crystalline oxides' values were calculated beforehand in the DFT code, with the same PAW files. A threshold shift is the vacuum step of a blank, which is the same stack with a layer of HfO₂, less this stack's.", "check_against_measurements": "This method missed its check: for six elements, differences between mean shifts were 0.32 V off, where 0.25 was allowed and predicting no change gives 0.44. That supports a large change's direction, and not its size. The other quantities are unchecked. No measured shift was compared for Cs. No measured shift was compared for Pb.", "limits": "There is no silicon channel, gate metal or fixed charge, and the layer was put at the interface by hand. The potentials have no explicit long-range electrostatics. PET-MAD's energies favour large dipoles more than r²SCAN's do, so it probably exaggerates differences between layers. The slab's free faces can set its gap. The melt's height is fixed by an assumed volume for each oxide, which the added thickness mostly repeats.", "note": "This is one small glass. Its step scatters from glass to glass by 0.6 to 1.2 V, depending on the layer, so only the mean of many is a prediction. A state's shares are as the DFT code divides it among the atoms, and another division would give other shares.", "zero_of_the_shifts": "The blank only adds HfO₂ to HfO₂, which should shift nothing, yet its vacuum step lies 0.26 ± 0.05 V from that of the stack with no layer, for an unknown cause. So the zero of these shifts is unsure by about that much, and those from the blank were mostly more negative than the measured ones.", "threshold_shift_of_all_cells_V": {"mean": -1.32, "standard_error": 0.08, "cells": 127, "mean_from_the_stack_with_no_layer": -1.052}, "r2SCAN": {"vacuum_step_hafnia_less_silica_eV": 0.784, "slab_gap_eV": 2.328, "highest_filled_state_shares": {"O": 0.95, "Si": 0.0, "Hf": 0.04, "Pb": 0.01, "Cs": 0.0}, "lowest_empty_state_shares": {"O": 0.29, "Si": 0.0, "Hf": 0.02, "Pb": 0.69, "Cs": 0.0}, "threshold_shift_V": -2.689, "largest_force_left_eV_per_angstrom": 0.071, "dopants": {"Cs": {"effective_coordination_number": 7.03, "oxygen_bond_angstrom": 3.267, "share_of_its_oxygens_on_Si": 0.71, "share_of_its_oxygens_on_Hf": 0.29}, "Pb": {"effective_coordination_number": 3.18, "oxygen_bond_angstrom": 2.26, "share_of_its_oxygens_on_Si": 0.2, "share_of_its_oxygens_on_Hf": 0.8}}, "Si_O_Si_bridges": 47, "oxygens_on_one_Si": 3, "O_O_bonds": 0}, "structure_from_the_learned_potentials": {"cell_angstrom": [10.5, 10.5, 30.0], "elements": "O O O O O Si O Si O O O O Si O Si O Si O Si O O O O Si O Si Si Si O Si O O O Si O Si Si O Si Si O O Si O O Si O Si O O O O O O O Si Si O O O O Si O O O O O O Si O O Si O Hf O O O O Hf Hf O O Hf O O Hf O O Hf O Hf O O O O O Hf O Hf O O O O O O O Hf O O O Hf Hf Hf O O Hf O Hf Hf O O O Hf Hf Hf O O O O O O Hf Hf Hf O O Hf O O O O O O Hf O O Pb O Pb Pb O O Pb O Cs Pb Pb Cs O", "tags": "000101110101011001100000000101101110000000101101110011000101111110111101122221211211221121212222121122221221211221121212221111222112111211111212111111111111111", "positions_angstrom": [[1.98, 3.914, 7.936], [7.871, 2.614, 8.054], [5.545, 5.747, 6.558], [5.068, 7.983, 10.367], [4.013, 0.08, 5.978], [2.382, 2.102, 11.246], [3.643, 5.405, 10.377], [0.777, 4.597, 11.642], [9.98, 6.447, 5.176], [8.403, 10.222, 12.207], [4.756, 4.007, 8.326], [6.017, 0.762, 11.862], [0.583, 4.335, 8.666], [7.004, 9.544, 10.066], [3.916, 8.676, 11.313], [0.914, 9.46, 8.916], [7.845, 2.907, 6.439], [8.749, 2.423, 12.636], [2.175, 10.299, 9.451], [8.814, 4.104, 5.918], [8.344, 1.584, 5.604], [6.611, 7.559, 8.235], [1.002, 4.284, 5.522], [5.262, 9.753, 6.594], [1.362, 9.98, 6.402], [8.335, 0.04, 6.126], [10.143, 5.045, 6.017], [9.315, 1.041, 11.94], [5.351, 8.254, 5.971], [5.674, 3.979, 12.473], [0.195, 0.647, 12.602], [2.798, 0.661, 8.23], [9.811, 4.856, 12.293], [6.877, 9.894, 11.709], [3.318, 1.774, 12.492], [9.176, 7.733, 5.815], [5.084, 4.227, 6.756], [10.095, 8.07, 7.111], [2.203, 3.553, 6.348], [0.196, 9.522, 7.467], [6.27, 3.27, 6.188], [4.989, 9.603, 8.181], [4.795, 1.102, 12.951], [9.394, 0.018, 7.381], [9.048, 1.285, 10.316], [4.317, 4.001, 9.86], [2.123, 1.965, 6.043], [3.422, 5.838, 11.928], [6.482, 8.642, 12.609], [5.552, 3.72, 10.862], [6.756, 10.362, 6.465], [8.835, 9.25, 5.197], [1.924, 5.397, 12.432], [3.36, 7.415, 12.176], [10.26, 2.956, 8.838], [2.582, 0.539, 6.63], [6.294, 7.138, 6.688], [2.93, 9.077, 10.11], [7.734, 7.048, 6.007], [5.446, 2.675, 13.351], [8.344, 3.796, 10.404], [8.495, 3.894, 12.029], [7.19, 4.582, 12.679], [1.138, 3.041, 11.71], [1.717, 0.838, 10.55], [10.331, 5.324, 7.619], [3.222, 2.855, 10.101], [0.735, 5.102, 10.084], [8.8, 2.593, 9.393], [4.032, 9.877, 12.336], [3.7, 4.014, 5.94], [5.907, 8.697, 9.202], [1.77, 2.435, 21.13], [1.815, 7.356, 23.296], [5.312, 0.673, 24.824], [0.064, 0.986, 22.997], [5.311, 3.48, 24.762], [2.398, 5.621, 17.414], [8.815, 2.106, 23.291], [1.754, 1.009, 19.553], [10.454, 9.883, 15.284], [1.812, 0.673, 24.819], [3.767, 3.514, 20.553], [3.649, 10.454, 19.445], [5.316, 8.733, 24.77], [5.316, 7.357, 23.3], [7.29, 7.721, 18.825], [1.799, 7.584, 21.124], [3.565, 10.021, 24.395], [3.294, 7.919, 18.968], [0.066, 10.023, 24.393], [5.421, 4.435, 19.85], [3.564, 0.987, 23.004], [8.815, 5.92, 24.821], [5.31, 5.919, 24.823], [7.068, 8.765, 22.818], [0.006, 8.849, 20.715], [0.064, 6.239, 23.001], [1.907, 6.372, 19.281], [5.3, 8.107, 21.119], [1.813, 5.919, 24.817], [3.564, 6.24, 23.001], [1.811, 3.48, 24.756], [7.064, 6.241, 23.008], [10.498, 2.218, 19.135], [3.558, 3.509, 22.806], [0.062, 4.769, 24.386], [0.509, 4.826, 19.177], [0.064, 8.76, 22.815], [6.938, 10.209, 19.24], [8.686, 0.913, 19.369], [3.56, 4.77, 24.387], [5.313, 2.105, 23.294], [8.81, 10.044, 20.902], [1.904, 0.338, 17.493], [7.066, 10.023, 24.399], [5.327, 2.279, 21.227], [1.813, 2.105, 23.288], [6.965, 3.463, 20.568], [1.818, 8.731, 24.765], [8.813, 3.481, 24.76], [0.059, 3.511, 22.803], [3.41, 9.462, 17.676], [3.436, 8.908, 20.767], [10.324, 3.577, 20.678], [0.231, 7.677, 18.949], [7.062, 3.514, 22.808], [7.064, 0.99, 23.01], [8.816, 8.732, 24.773], [9.1, 8.026, 16.754], [0.095, 10.219, 19.151], [7.062, 4.77, 24.392], [7.207, 8.713, 20.626], [7.267, 9.18, 17.404], [2.791, 5.2, 20.53], [8.819, 0.674, 24.821], [0.064, 9.326, 17.245], [1.72, 10.112, 21.04], [2.947, 2.687, 18.841], [8.836, 2.216, 21.169], [8.859, 7.546, 21.146], [3.573, 8.763, 22.814], [7.465, 2.452, 18.954], [8.816, 7.359, 23.301], [4.81, 0.493, 14.449], [5.239, 9.511, 17.033], [1.339, 0.778, 14.429], [7.156, 9.13, 15.34], [8.925, 8.407, 14.39], [5.15, 8.81, 14.458], [1.97, 8.418, 16.59], [8.786, 0.048, 17.463], [2.414, 6.608, 15.517], [4.568, 5.143, 12.845], [5.477, 2.29, 16.844], [8.85, 6.091, 18.553], [1.355, 3.501, 17.494], [9.312, 7.55, 10.304], [8.639, 4.705, 20.484]]}, "structure_after_r2SCAN": {"cell_angstrom": [10.5, 10.5, 30.0], "elements": "O O O O O Si O Si O O O O Si O Si O Si O Si O O O O Si O Si Si Si O Si O O O Si O Si Si O Si Si O O Si O O Si O Si O O O O O O O Si Si O O O O Si O O O O O O Si O O Si O Hf O O O O Hf Hf O O Hf O O Hf O O Hf O Hf O O O O O Hf O Hf O O O O O O O Hf O O O Hf Hf Hf O O Hf O Hf Hf O O O Hf Hf Hf O O O O O O Hf Hf Hf O O Hf O O O O O O Hf O O Pb O Pb Pb O O Pb O Cs Pb Pb Cs O", "tags": "000101110101011001100000000101101110000000101101110011000101111110111101122221211211221121212222121122221221211221121212221111222112111211111212111111111111111", "positions_angstrom": [[1.98, 3.914, 7.936], [7.871, 2.614, 8.054], [5.545, 5.747, 6.558], [5.064, 7.983, 10.346], [4.013, 0.08, 5.978], [2.362, 2.096, 11.27], [3.64, 5.408, 10.373], [0.76, 4.6, 11.646], [9.98, 6.447, 5.176], [8.416, 10.208, 12.192], [4.756, 4.007, 8.326], [6.021, 0.748, 11.859], [0.583, 4.335, 8.666], [7.012, 9.549, 10.052], [3.938, 8.683, 11.32], [0.914, 9.46, 8.916], [7.845, 2.907, 6.439], [8.737, 2.408, 12.642], [2.17, 10.307, 9.462], [8.814, 4.104, 5.918], [8.344, 1.584, 5.604], [6.611, 7.559, 8.235], [1.002, 4.284, 5.522], [5.262, 9.753, 6.594], [1.362, 9.98, 6.402], [8.335, 0.04, 6.126], [10.143, 5.045, 6.017], [9.328, 1.028, 11.963], [5.351, 8.254, 5.971], [5.645, 3.934, 12.477], [0.201, 0.656, 12.658], [2.798, 0.661, 8.23], [9.788, 4.844, 12.297], [6.89, 9.889, 11.71], [3.287, 1.745, 12.515], [9.176, 7.733, 5.815], [5.084, 4.227, 6.756], [10.095, 8.07, 7.111], [2.203, 3.553, 6.348], [0.196, 9.522, 7.467], [6.27, 3.27, 6.188], [4.989, 9.603, 8.181], [4.768, 1.028, 12.946], [9.394, 0.018, 7.381], [9.076, 1.284, 10.326], [4.305, 3.997, 9.867], [2.123, 1.965, 6.043], [3.414, 5.84, 11.929], [6.469, 8.62, 12.564], [5.542, 3.702, 10.858], [6.756, 10.362, 6.465], [8.835, 9.25, 5.197], [1.897, 5.433, 12.412], [3.387, 7.419, 12.174], [10.26, 2.956, 8.838], [2.582, 0.539, 6.63], [6.294, 7.138, 6.688], [2.941, 9.097, 10.118], [7.734, 7.048, 6.007], [5.412, 2.627, 13.339], [8.331, 3.784, 10.407], [8.475, 3.875, 12.036], [7.163, 4.542, 12.692], [1.125, 3.049, 11.728], [1.683, 0.853, 10.541], [10.331, 5.324, 7.619], [3.203, 2.856, 10.12], [0.719, 5.097, 10.083], [8.802, 2.585, 9.404], [4.036, 9.91, 12.307], [3.7, 4.014, 5.94], [5.916, 8.701, 9.202], [1.867, 2.28, 21.208], [1.909, 7.195, 23.381], [5.407, 0.512, 24.908], [0.159, 0.826, 23.082], [5.406, 3.319, 24.846], [2.502, 5.477, 17.495], [8.91, 1.945, 23.376], [1.852, 0.856, 19.656], [10.589, 9.777, 15.358], [1.907, 0.513, 24.904], [3.866, 3.365, 20.648], [3.744, 10.302, 19.519], [5.41, 8.572, 24.854], [5.41, 7.196, 23.385], [7.402, 7.581, 18.878], [1.886, 7.425, 21.196], [3.66, 9.861, 24.48], [3.388, 7.774, 19.04], [0.16, 9.863, 24.478], [5.519, 4.281, 19.933], [3.658, 0.827, 23.088], [8.909, 5.76, 24.906], [5.404, 5.759, 24.908], [7.163, 8.604, 22.903], [0.095, 8.696, 20.808], [0.158, 6.079, 23.086], [2.011, 6.232, 19.376], [5.396, 7.958, 21.183], [1.907, 5.759, 24.902], [3.658, 6.08, 23.086], [1.905, 3.32, 24.841], [7.158, 6.08, 23.093], [10.596, 2.077, 19.216], [3.652, 3.349, 22.891], [0.156, 4.608, 24.47], [0.619, 4.684, 19.281], [0.158, 8.6, 22.9], [7.036, 10.057, 19.293], [8.784, 0.77, 19.465], [3.655, 4.609, 24.472], [5.407, 1.945, 23.379], [8.898, 9.889, 20.988], [1.973, 0.178, 17.562], [7.16, 9.862, 24.484], [5.427, 2.12, 21.306], [1.907, 1.944, 23.372], [7.052, 3.306, 20.657], [1.912, 8.57, 24.85], [8.907, 3.321, 24.845], [0.154, 3.35, 22.888], [3.509, 9.318, 17.762], [3.531, 8.754, 20.854], [10.414, 3.422, 20.771], [0.329, 7.542, 19.001], [7.157, 3.354, 22.893], [7.159, 0.83, 23.094], [8.91, 8.572, 24.858], [9.205, 7.912, 16.785], [0.194, 10.076, 19.258], [7.157, 4.61, 24.477], [7.3, 8.556, 20.698], [7.383, 9.05, 17.477], [2.911, 5.055, 20.598], [8.913, 0.513, 24.905], [0.192, 9.201, 17.364], [1.822, 9.962, 21.136], [3.049, 2.527, 18.924], [8.935, 2.056, 21.245], [8.955, 7.387, 21.205], [3.667, 8.603, 22.898], [7.559, 2.299, 19.034], [8.91, 7.199, 23.386], [4.827, 0.433, 14.453], [5.33, 9.341, 17.084], [1.322, 0.807, 14.537], [7.268, 9.097, 15.379], [9.069, 8.318, 14.516], [5.259, 8.765, 14.538], [2.067, 8.264, 16.67], [8.913, -0.095, 17.541], [2.493, 6.459, 15.618], [4.536, 5.102, 12.841], [5.565, 2.184, 16.969], [8.958, 5.927, 18.656], [1.448, 3.361, 17.599], [9.345, 7.603, 10.459], [8.737, 4.549, 20.568]]}, "run_times": ["melt and quench of 2 cells with the learned potential PET-MAD, 64 runs (159 atoms): 3,173 to 6,071 s each on 4 vCPUs (AMD EPYC).", "r²SCAN relaxation, 127 runs (159 atoms): 117 to 1,198 s each on 16 vCPUs (AMD EPYC, Intel Xeon).", "HSE06 single point, 4 runs (159 atoms): 474 to 796 s each on 16 vCPUs (AMD EPYC, Intel Xeon)."]}